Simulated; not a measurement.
{"formula": "ZrFe4Al8", "space_group": "I4/mmm", "property": "plasma frequency and Fermi velocity", "method": {"name": "r²SCAN", "program": "The DFT code and BoltzTraP2 26.3.1", "known_error": "In our tests on 28 metals, its plasma frequencies missed the measured ones by 13% in the median and were mostly too high, most of all in the magnets Fe and FeSn, at 1.7 and 2.6 times the measured."}, "notes": ["BoltzTraP2 interpolated the bands from 714 irreducible k-points. The sums over the Fermi surface are at 300 K, without spin–orbit coupling. The plasma frequency is Drude's, unscreened. All electrons are taken to have one mean free path λ, which isn't calculated. Correlations that make electrons heavier are left out.", "These are the figures of the magnetic order that is given, and can change much with that order.", "The remaining notes are on the crystal's structure and ground state.", "r²SCAN can give a metal moments that are too large, or that the real one lacks, and can choose the wrong order."], "values": {"plasma_frequency_eV": 3.65, "rms_fermi_velocity_1e5_m_per_s": 4.26, "resistivity_times_mean_free_path_1e-16_ohm_m2": 17.6, "lowest_plasma_frequency_eV": 3.15, "highest_plasma_frequency_eV": 3.88, "resistivity_times_mean_free_path_along_best_axis_1e-16_ohm_m2": 15.8, "resistivity_times_mean_free_path_along_worst_axis_1e-16_ohm_m2": 22.8, "spin_polarisation_of_current_percent": 33}, "structure": {"cell": {"a": 8.604, "c": 4.952}, "sites": [["Zr", "2a", 0, 0, 0], ["Fe", "8f", 0.25, 0.25, 0.25], ["Al", "8i", 0.338, 0, 0], ["Al", "8j", 0.2837, 0.5, 0]], "relaxed_in": "r²SCAN", "starting_structure": "a calculated one from the Materials Project"}, "ground_state": {"method": "r²SCAN", "program": "dft", "energy_above_hull_meV_per_atom": 0, "magnetic_order": "ferromagnetic"}, "notes_on_the_results": {"notes": ["The plasma frequency is 3.88 eV in the ab plane and 3.15 along c, with a root mean square of 3.65.", "The resistivity times λ is 15.8 × 10⁻¹⁶ Ω m² in the ab plane and 22.8 along c, with a harmonic mean of 17.6.", "The mean plasma frequency is 2.98 eV for the majority spin and 2.11 eV for the minority spin, which add in squares. In these sums the two spins have 0.18 and 0.22 states per eV and atom, with root-mean-square velocities of 5.18 and 3.32 × 10⁵ m/s. With one relaxation time, the current's spin polarisation is 33%, in favour of the majority spin."]}, "run_times": {"this_property": ["r²SCAN single point with band energies, 8 runs (13 atoms, 640 k-points, spin-polarised): from 21 s (bands at 357 k-points) to 56 s (bands at 320 k-points) on 16 vCPUs, summing to 4.5 min.", "BoltzTraP2, band interpolation and Boltzmann transport, 4 runs (13 atoms, 12 bands): from 6 s (51 irreducible k-points) to 9 s (714 irreducible k-points) on 4 vCPUs (AMD EPYC), summing to 30 s.", "Together these used 74 vCPU-minutes."]}}